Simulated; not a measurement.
{"formula": "RbYCdCl6", "space_group": "P-31c", "property": "Bader charges", "method": {"name": "r²SCAN+rVV10, with Bader's analysis of the density", "program": "our DFT code", "known_error": "In our tests on over 100 crystals, our DFT code's and VASP's mean charges of an element differed by 0.01 e in the median, and by about 0.3 e at most, in perchlorates, where our DFT code's match a calculation with all the electrons."}, "notes": ["A Bader charge is not an oxidation state: in a salt it's usually smaller, and in an alloy it also counts how the atoms share the space.", "Our own script averages the atoms' charges, and gives any maximum of the density on a bond between two like atoms of a non-metal or metalloid to those atoms.", "The remaining notes are on the crystal's structure and ground state.", "The gap of a halide in r²SCAN+rVV10 is typically 25 to 35% too narrow, by our tests."], "values": {"mean_charges_e": {"Rb": 0.89, "Y": 2.19, "Cd": 1.24, "Cl": -0.72}, "mean_basin_volumes_Å3": {"Rb": 29.1, "Y": 14.0, "Cd": 15.9, "Cl": 35.0}}, "structure": {"cell": {"a": 6.864, "c": 13.908}, "sites": [["Rb", "2b", 0, 0, 0], ["Y", "2c", "1/3", "2/3", 0.25], ["Cd", "2d", "2/3", "1/3", 0.25], ["Cl", "12i", -0.001, 0.375, 0.1408]], "relaxed_in": "r²SCAN+rVV10", "starting_structure": "a calculated one from the Alexandria database"}, "ground_state": {"method": "r²SCAN+rVV10", "program": "our DFT code", "energy_above_hull_meV_per_atom": 32, "magnetic_order": "none"}, "notes_on_the_results": {"notes": ["The basins leave out 5% of the cell, where the density is under 0.001 electrons per bohr³."]}, "run_times": {"this_property": ["Our DFT code, r²SCAN+rVV10 single point with Bader charges (18 atoms, 75 k-points): 18 s on 16 vCPUs (Intel Xeon)."]}}